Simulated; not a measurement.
{"material": "amorphous SiO₂/largely crystalline HfO₂ with an oxide layer of 75% Ga and 25% Te", "family": "dipole layers between amorphous silica and largely crystalline hafnia", "design": {"dopant": "Te", "codopant": "Ga", "share": 75}, "added_cations_1e14_per_cm2": {"Ga": 5.44, "Te": 1.81}, "method": "Learned potentials made this structure. NEP89 quenched the two films, and PET-MAD relaxed them, and then, with every mass set to 25 u, melted the middle of the stack at 5000 K, held it at 3200 K for 4.5 ps, cooled it to 1400 K in 9 ps and then to 100 K, and relaxed it. r²SCAN at 500 eV (PAW, Γ point, dipole correction) then relaxed it for up to 12 steps, towards 0.12 eV/Å. Atoms tagged 0 stayed where the potentials put them, and those tagged 2 moved as one body. The undoped stacks' and crystalline oxides' values were calculated beforehand in the DFT code, with the same PAW files. A threshold shift is the vacuum step of a blank, which is the same stack with a layer of HfO₂, less this stack's.", "check_against_measurements": "This method missed its check: for six elements, differences between mean shifts were 0.32 V off, where 0.25 was allowed and predicting no change gives 0.44. That supports a large change's direction, and not its size. The other quantities are unchecked. No measured shift was compared for Ga. No measured shift was compared for Te.", "limits": "There is no silicon channel, gate metal or fixed charge, and the layer was put at the interface by hand. The potentials have no explicit long-range electrostatics. PET-MAD's energies favour large dipoles more than r²SCAN's do, so it probably exaggerates differences between layers. The slab's free faces can set its gap. The melt's height is fixed by an assumed volume for each oxide, which the added thickness mostly repeats.", "note": "This is one small glass. Its step scatters from glass to glass by 0.6 to 1.2 V, depending on the layer, so only the mean of many is a prediction. A state's shares are as the DFT code divides it among the atoms, and another division would give other shares.", "zero_of_the_shifts": "The blank only adds HfO₂ to HfO₂, which should shift nothing, yet its vacuum step lies 0.26 ± 0.05 V from that of the stack with no layer, for an unknown cause. So the zero of these shifts is unsure by about that much, and those from the blank were mostly more negative than the measured ones. This layer's mean shift is negative from the blank and positive from the stack with no layer, so the calculation doesn't show which way it moves a threshold.", "threshold_shift_of_all_cells_V": {"mean": -0.071, "standard_error": 0.067, "cells": 128, "mean_from_the_stack_with_no_layer": 0.193}, "r2SCAN": {"vacuum_step_hafnia_less_silica_eV": -2.723, "slab_gap_eV": 3.069, "highest_filled_state_shares": {"O": 0.95, "Si": 0.03, "Hf": 0.0, "Te": 0.0, "Ga": 0.02}, "lowest_empty_state_shares": {"O": 0.47, "Si": 0.03, "Hf": 0.06, "Te": 0.43, "Ga": 0.01}, "threshold_shift_V": 1.334, "largest_force_left_eV_per_angstrom": 0.081, "dopants": {"Ga": {"effective_coordination_number": 3.86, "oxygen_bond_angstrom": 1.853, "share_of_its_oxygens_on_Si": 0.32, "share_of_its_oxygens_on_Hf": 0.55}, "Te": {"effective_coordination_number": 3.2, "oxygen_bond_angstrom": 1.927, "share_of_its_oxygens_on_Si": 0.57, "share_of_its_oxygens_on_Hf": 0.14}}, "Si_O_Si_bridges": 41, "oxygens_on_one_Si": 14, "O_O_bonds": 0}, "structure_from_the_learned_potentials": {"cell_angstrom": [10.5, 10.5, 29.0], "elements": "O O O Si O O Si Si O O O O O O Si O O Si Si O O O Si O O Si Si Si Si O O O Si Si O O O O O O O O O Si O Si O O O O O O Si Si Si O Si O Si O Si O O Si O Si Si O O O O O O O Hf O O O Hf O O O Hf O O O O Hf Hf Hf O Hf Hf Hf O Hf Hf O Hf O Hf Hf O O O Hf Hf O O O O O Hf O O O Hf O O O Hf Hf O Hf O Hf Hf O O O O O O O O O Hf O O O O O O O Te Ga Ga O O O O O Ga Ga O O O O O O O Ga Ga Te O", "tags": "001010111011001110000110000011110101011110001100110011000111111100001100212122211211121222112121112111212212211112122212222121111112221122221212111111111111111111111", "positions_angstrom": [[1.993, 1.491, 8.885], [4.124, 2.274, 7.488], [1.077, 3.898, 15.315], [9.264, 4.665, 5.963], [8.528, 8.869, 10.108], [5.684, 2.677, 5.456], [4.66, 9.958, 9.57], [3.835, 3.997, 11.181], [8.354, 0.882, 10.359], [8.797, 4.752, 7.518], [7.049, 8.157, 12.288], [1.126, 5.778, 9.732], [2.145, 7.383, 7.948], [10.11, 0.345, 8.64], [6.504, 5.302, 10.574], [6.18, 9.342, 14.743], [3.549, 3.563, 9.677], [0.971, 0.713, 7.877], [4.201, 2.12, 5.882], [4.209, 0.537, 5.52], [8.827, 8.846, 5.973], [4.39, 2.748, 12.043], [8.716, 10.256, 9.253], [0.707, 1.694, 6.594], [6.186, 9.282, 5.952], [2.077, 8.446, 6.715], [9.853, 7.606, 6.283], [4.667, 9.713, 6.341], [5.273, 1.415, 11.722], [3.973, 0.317, 15.124], [7.639, 4.806, 11.644], [6.547, 4.432, 9.204], [0.854, 7.152, 8.912], [9.072, 4.067, 11.316], [7.365, 2.613, 7.587], [5.002, 5.165, 11.215], [4.688, 10.034, 7.929], [3.373, 9.26, 10.186], [1.792, 7.076, 12.051], [0.664, 8.347, 9.953], [4.88, 0.189, 12.696], [10.065, 7.369, 7.909], [2.804, 2.816, 5.309], [7.881, 3.848, 8.505], [4.932, 0.972, 10.202], [8.367, 1.298, 11.928], [1.689, 9.894, 7.32], [1.978, 3.761, 7.586], [10.317, 5.025, 11.773], [6.882, 6.777, 10.099], [3.549, 8.567, 6.04], [7.71, 10.076, 7.976], [1.099, 7.874, 15.439], [1.268, 5.669, 11.35], [2.926, 2.761, 8.455], [8.186, 3.61, 5.29], [1.425, 3.113, 6.201], [5.962, 9.164, 10.086], [4.717, 9.898, 14.048], [1.453, 10.313, 12.213], [7.132, 8.263, 10.681], [9.222, 2.685, 12.153], [8.976, 0.213, 12.962], [4.405, 1.109, 16.483], [9.304, 6.249, 5.547], [7.235, 2.443, 5.965], [7.643, 9.903, 6.366], [7.726, 0.898, 5.674], [8.948, 3.644, 9.742], [2.455, 4.605, 11.784], [0.268, 4.088, 5.63], [0.856, 7.983, 5.732], [8.22, 4.859, 23.657], [9.486, 8.298, 20.017], [1.676, 3.106, 23.281], [7.927, 1.258, 15.551], [8.218, 1.359, 23.653], [0.204, 10.107, 21.896], [9.59, 8.356, 22.182], [4.087, 0.98, 20.003], [4.166, 8.653, 20.073], [0.202, 3.108, 21.894], [1.094, 0.519, 17.084], [4.764, 10.403, 17.519], [9.287, 4.821, 20.072], [2.927, 10.114, 21.698], [10.033, 9.892, 17.995], [1.676, 10.107, 23.283], [1.676, 6.605, 23.277], [6.927, 6.606, 23.285], [3.777, 8.625, 13.624], [9.987, 3.238, 18.942], [4.342, 8.359, 22.18], [5.519, 10.0, 19.264], [2.97, 8.359, 23.649], [8.566, 10.154, 19.473], [7.851, 6.71, 19.683], [4.576, 6.84, 18.153], [6.923, 3.106, 23.282], [7.369, 10.033, 17.665], [6.944, 2.979, 19.846], [8.636, 5.64, 16.273], [0.528, 1.358, 23.709], [2.43, 6.868, 15.165], [2.971, 4.856, 23.648], [9.59, 1.357, 22.182], [5.18, 4.993, 18.029], [5.779, 8.36, 23.71], [5.452, 3.106, 21.892], [6.938, 8.549, 19.692], [6.838, 0.915, 19.841], [7.976, 2.875, 18.192], [1.482, 4.876, 16.952], [2.929, 6.608, 21.694], [2.976, 1.68, 17.07], [5.455, 6.608, 21.895], [4.338, 1.356, 22.182], [0.529, 4.86, 23.707], [10.014, 4.628, 17.458], [8.178, 10.107, 21.698], [6.926, 10.107, 23.282], [9.588, 4.857, 22.182], [8.221, 8.357, 23.655], [3.158, 2.712, 18.984], [0.53, 8.354, 23.708], [3.158, 6.852, 19.532], [0.209, 7.919, 18.26], [3.411, 4.269, 17.381], [1.451, 8.918, 16.679], [1.694, 0.984, 19.046], [6.644, 5.109, 19.577], [8.177, 6.607, 21.699], [0.205, 6.606, 21.888], [5.778, 4.857, 23.706], [1.43, 3.692, 18.82], [1.689, 8.559, 19.533], [4.341, 4.857, 22.178], [5.776, 1.356, 23.708], [2.924, 3.102, 21.695], [2.969, 1.358, 23.658], [3.9, 4.964, 19.975], [8.174, 3.11, 21.698], [0.368, 8.626, 14.274], [5.457, 10.108, 21.889], [3.602, 6.726, 13.612], [1.856, 8.948, 11.144], [10.236, 2.67, 15.407], [6.784, 4.853, 16.745], [0.436, 0.916, 15.061], [5.525, 2.227, 16.244], [8.126, 7.025, 14.988], [5.217, 3.024, 18.88], [7.248, 2.896, 16.397], [2.55, 10.123, 19.911], [9.461, 1.427, 20.033], [0.196, 6.756, 16.245], [5.314, 6.567, 14.432], [8.659, 3.692, 15.372], [8.757, 6.952, 17.93], [1.585, 6.397, 18.398], [10.359, 2.04, 17.237], [0.224, 10.319, 13.488], [6.804, 7.526, 13.921], [7.891, 9.959, 15.844], [6.803, 1.718, 12.156]]}, "structure_after_r2SCAN": {"cell_angstrom": [10.5, 10.5, 29.0], "elements": "O O O Si O O Si Si O O O O O O Si O O Si Si O O O Si O O Si Si Si Si O O O Si Si O O O O O O O O O Si O Si O O O O O O Si Si Si O Si O Si O Si O O Si O Si Si O O O O O O O Hf O O O Hf O O O Hf O O O O Hf Hf Hf O Hf Hf Hf O Hf Hf O Hf O Hf Hf O O O Hf Hf O O O O O Hf O O O Hf O O O Hf Hf O Hf O Hf Hf O O O O O O O O O Hf O O O O O O O Te Ga Ga O O O O O Ga Ga O O O O O O O Ga Ga Te O", "tags": "001010111011001110000110000011110101011110001100110011000111111100001100212122211211121222112121112111212212211112122212222121111112221122221212111111111111111111111", "positions_angstrom": [[1.993, 1.491, 8.885], [4.124, 2.274, 7.488], [0.475, 3.889, 15.175], [9.264, 4.665, 5.963], [8.505, 8.92, 10.131], [5.684, 2.677, 5.456], [4.612, 9.988, 9.552], [3.787, 4.023, 11.153], [8.28, 0.962, 10.278], [8.797, 4.752, 7.518], [6.998, 8.234, 12.275], [1.059, 5.756, 9.707], [2.145, 7.383, 7.948], [10.11, 0.345, 8.64], [6.441, 5.355, 10.532], [5.739, 9.298, 14.681], [3.556, 3.597, 9.646], [0.971, 0.713, 7.877], [4.201, 2.12, 5.882], [4.209, 0.537, 5.52], [8.827, 8.846, 5.973], [4.268, 2.775, 12.053], [8.698, 10.288, 9.241], [0.707, 1.694, 6.594], [6.186, 9.282, 5.952], [2.077, 8.446, 6.715], [9.853, 7.606, 6.283], [4.667, 9.713, 6.341], [5.095, 1.423, 11.692], [3.428, 0.177, 14.947], [7.568, 4.868, 11.617], [6.547, 4.475, 9.176], [0.854, 7.152, 8.912], [8.972, 4.076, 11.326], [7.365, 2.613, 7.587], [4.945, 5.189, 11.186], [4.688, 10.034, 7.929], [3.345, 9.25, 10.175], [1.7, 7.014, 12.051], [0.655, 8.325, 9.976], [4.649, 0.204, 12.652], [10.065, 7.369, 7.909], [2.804, 2.816, 5.309], [7.881, 3.848, 8.505], [4.766, 1.017, 10.166], [8.192, 1.32, 11.85], [1.689, 9.894, 7.32], [1.978, 3.761, 7.586], [10.239, 5.0, 11.778], [6.782, 6.848, 10.085], [3.549, 8.567, 6.04], [7.71, 10.076, 7.976], [0.638, 7.851, 15.33], [1.173, 5.615, 11.311], [2.926, 2.761, 8.455], [8.186, 3.61, 5.29], [1.425, 3.113, 6.201], [5.945, 9.283, 10.11], [4.305, 9.826, 13.91], [1.328, 10.326, 12.23], [7.087, 8.327, 10.67], [9.038, 2.699, 12.192], [8.739, 0.184, 12.84], [3.809, 1.014, 16.292], [9.304, 6.249, 5.547], [7.235, 2.443, 5.965], [7.643, 9.903, 6.366], [7.726, 0.898, 5.674], [8.917, 3.639, 9.761], [2.372, 4.576, 11.726], [0.268, 4.088, 5.63], [0.856, 7.983, 5.732], [7.558, 4.854, 23.491], [8.854, 8.289, 19.855], [1.014, 3.101, 23.115], [7.382, 1.214, 15.383], [7.556, 1.355, 23.486], [-0.457, 10.102, 21.729], [8.929, 8.352, 22.016], [3.448, 0.958, 19.833], [3.537, 8.635, 19.922], [-0.459, 3.104, 21.727], [0.484, 0.501, 16.922], [4.114, 10.334, 17.374], [8.65, 4.792, 19.906], [2.266, 10.109, 21.531], [9.401, 9.877, 17.826], [1.015, 10.102, 23.117], [1.015, 6.601, 23.11], [6.266, 6.602, 23.118], [3.483, 8.516, 13.37], [9.394, 3.216, 18.766], [3.681, 8.354, 22.013], [4.897, 9.97, 19.103], [2.309, 8.354, 23.483], [7.938, 10.146, 19.289], [7.234, 6.695, 19.507], [3.919, 6.823, 17.953], [6.262, 3.102, 23.115], [6.754, 10.045, 17.497], [6.33, 2.96, 19.661], [8.026, 5.561, 16.133], [-0.134, 1.353, 23.543], [2.037, 6.95, 15.167], [2.309, 4.852, 23.481], [8.929, 1.352, 22.015], [4.56, 4.986, 17.864], [5.118, 8.356, 23.543], [4.791, 3.101, 21.725], [6.316, 8.528, 19.51], [6.197, 0.901, 19.668], [7.359, 2.861, 18.012], [0.886, 4.885, 16.787], [2.267, 6.604, 21.527], [2.385, 1.619, 16.863], [4.793, 6.604, 21.728], [3.676, 1.352, 22.015], [-0.132, 4.855, 23.541], [9.426, 4.616, 17.306], [7.517, 10.103, 21.532], [6.264, 10.102, 23.115], [8.927, 4.853, 22.016], [7.559, 8.352, 23.489], [2.549, 2.666, 18.746], [-0.132, 8.35, 23.542], [2.532, 6.843, 19.364], [-0.403, 7.898, 18.095], [2.816, 4.23, 17.191], [0.864, 8.921, 16.575], [1.069, 0.994, 18.875], [6.024, 5.106, 19.391], [7.515, 6.602, 21.533], [-0.457, 6.602, 21.721], [5.117, 4.852, 23.54], [0.837, 3.666, 18.647], [1.069, 8.56, 19.367], [3.68, 4.852, 22.011], [5.115, 1.352, 23.542], [2.262, 3.098, 21.528], [2.308, 1.354, 23.491], [3.293, 4.984, 19.814], [7.513, 3.106, 21.531], [0.007, 8.573, 14.092], [4.795, 10.103, 21.722], [3.188, 6.623, 13.604], [1.824, 9.037, 11.114], [9.656, 2.636, 15.214], [6.161, 4.813, 16.573], [-0.045, 0.9, 14.931], [4.942, 2.122, 16.08], [7.713, 7.036, 14.918], [4.597, 3.015, 18.721], [6.65, 2.831, 16.206], [1.911, 10.125, 19.737], [8.812, 1.422, 19.869], [-0.292, 6.731, 16.1], [4.988, 6.545, 14.254], [8.066, 3.65, 15.199], [8.17, 6.906, 17.774], [0.931, 6.355, 18.314], [9.742, 2.027, 17.061], [-0.05, 10.278, 13.357], [6.444, 7.504, 13.772], [7.398, 9.927, 15.721], [6.632, 1.703, 12.075]]}, "run_times": ["melt and quench of 2 cells with the learned potential PET-MAD, 64 runs (165 atoms): 2,039 to 6,008 s each on 4 vCPUs (AMD EPYC, Intel Xeon).", "r²SCAN relaxation, 128 runs (165 atoms): 120 to 684 s each on 16 vCPUs (AMD EPYC, Intel Xeon).", "HSE06 single point, 4 runs (165 atoms): 611 to 783 s each on 16 vCPUs (AMD EPYC)."]}